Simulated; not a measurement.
{"formula": "InCrSbF6", "space_group": "P1", "property": "magnetic ground state among collinear orders", "method": {"name": "r²SCAN+U+rVV10 (U = 1 eV on Cr)", "program": "dft", "known_error": "On oxides and halides with a U in our tests, it told rightly whether a magnet has a net moment or is an antiferromagnet in 158 of 184, missed measured ordered moments by 0.3 μB on average, and gave an order to 10 of 11 that really have none. Its competing phases and elements may have used any of our builds. Put on one zero, their energies agreed within 0.13 meV per atom in nine of ten, but about one magnetic run in fifty ended in another state."}, "notes": ["The moments are spins alone, and a site's is that within a sphere whose radius is about 0.4 of its atom's shortest bond.", "The values with spin–orbit coupling rest on a further run, with no atom moved and the spins started along c. All the others leave it out.", "In our tests on five chlorides and bromides, the gap in r²SCAN with a U was up to 1.5 eV too narrow. We have tested no fluoride, whose gap may be several eV too narrow."], "caution": "Some of these results are doubtful; see the notes after them.", "structure": {"cell": {"a": 4.595, "b": 5.529, "c": 6.039, "alpha": 110.47, "beta": 93.13, "gamma": 89.45}, "sites": [["In", "1a", 0, 0, 0], ["Cr", "1a", 0.572, 0.3093, 0.7004], ["Sb", "1a", 0.4927, 0.6747, 0.3376], ["F", "1a", 0.3752, 0.3063, 0.2938], ["F", "1a", 0.3557, 0.5721, 0.9405], ["F", "1a", 0.3783, 0.04, 0.7728], ["F", "1a", 0.7405, 0.5886, 0.6018], ["F", "1a", 0.795, 0.0264, 0.4836], ["F", "1a", 0.8381, 0.5346, 0.1654]], "relaxed_in": "r²SCAN+U+rVV10 (U = 1 eV on Cr)", "starting_structure": "a calculated one from the Alexandria database"}, "values": {"magnetic_order": "ferromagnetic", "kind_of_order_is_decided_in_this_method": false, "net_moment_μB_per_formula_unit": 4.0, "magnetisation_T": 0.32, "site_moments_μB": {"Cr": 3.0}, "with_spin_orbit": {"sizes_of_spin_moments_μB": {"Cr": 3.0}, "net_spin_moment_μB_per_formula_unit": 4.0}, "without_it_on_the_same_k_points": {"sizes_of_spin_moments_μB": {"Cr": 3.0}, "net_spin_moment_μB_per_formula_unit": 4.0}, "list_of_orders": [{"order": "spins opposed in all of the Cr–Cr pairs at 4.59 Å, all at 5.53 Å and none at 6.04 Å", "energy_meV_per_magnetic_atom": -0.2}, {"order": "parallel spins", "energy_meV_per_magnetic_atom": 0}, {"order": "spins opposed in all of the Cr–Cr pairs at 4.59 Å, all at 5.53 Å and all at 6.04 Å", "energy_meV_per_magnetic_atom": 0.0}, {"order": "spins opposed in none of the Cr–Cr pairs at 4.59 Å, none at 5.53 Å and all at 6.04 Å", "energy_meV_per_magnetic_atom": 0.1}]}, "ground_state": {"method": "r²SCAN+U+rVV10", "program": "dft", "energy_above_hull_meV_per_atom": 259}, "notes_on_the_results": {"notes": ["By their coarse meshes of k-points, the list's energies can be several meV off.", "The lowest orders that were compared lie within 1 meV per magnetic atom of each other, so in this method the crystal would order only below about 10 K, if at all, unless other pairs of spins couple more strongly.", "The crystal's relaxation moved far from the starting structure.", "The magnetic order is undecided, since the lowest states are too close to rank with confidence. One of them has opposed spins and no net moment, and the values are for another.", "No state is clearly lower than this one, of those found from 13 collinear starts. The list's distances and energies, per Cr, are from rougher runs with fewer k-points, on the structure relaxed from parallel spins. With the full k-points, and relaxed only where that promised a gain, the best other state lies 0.2 meV per Cr lower. That is so slight that parallel spins are shown by convention. The gap depends on the order: in r²SCAN+U+rVV10 and on the same k-points, another state, with opposed spins and no net moment, has a gap that is 0.28 eV wider. The list leaves out further states, from +0.2 up.", "The electrons with a U may settle in several states, and this is the lowest that a search found in this cell."]}}